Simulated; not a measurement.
{"formula": "V2Ir2GeSi", "space_group": "Pm", "property": "electric field gradients and quadrupole couplings", "method": {"name": "r²SCAN", "program": "dft", "known_error": "These runs use's own PAW data, which differ from the ground state's."}, "notes": ["The gradients are for atoms at rest. Vzz is the tensor's principal value of largest size. A coupling is the size of eQVzz/h, for the isotope's tabulated quadrupole moment Q (Stone, IAEA, INDC(NDS)-0833, 2021). A site's number counts its element's sites in the structure's order.", "Spin–orbit coupling is left out, which can move the gradients at and beside Ir. In our tests it moved some heavy elements' by next to nothing, and Bi's in Bi₂Se₃ by over half.", "The remaining notes are on the crystal's structure and ground state.", "In an intermetallic compound, boride, carbide or silicide of a transition metal, the gap in r²SCAN can be too wide as well as too narrow."], "caution": "Some of these results are doubtful; see the notes after them.", "values": {"sites": {"V1": {"Vzz_1e21_V_per_m2": 0.51, "asymmetry": 0.48, "isotope": "51V", "quadrupole_coupling_size_MHz": 0.642, "highest_NQR_line_MHz": 0.134}, "V2": {"Vzz_1e21_V_per_m2": 0.65, "asymmetry": 0.1, "isotope": "51V", "quadrupole_coupling_size_MHz": 0.819, "highest_NQR_line_MHz": 0.175}, "V3": {"Vzz_1e21_V_per_m2": -0.44, "asymmetry": 0.78, "isotope": "51V", "quadrupole_coupling_size_MHz": 0.553, "highest_NQR_line_MHz": 0.111}, "V4": {"Vzz_1e21_V_per_m2": 0.89, "asymmetry": 0.47, "isotope": "51V", "quadrupole_coupling_size_MHz": 1.12, "highest_NQR_line_MHz": 0.235}, "V5": {"Vzz_1e21_V_per_m2": 0.23, "asymmetry": 0.86, "isotope": "51V", "quadrupole_coupling_size_MHz": 0.286, "highest_NQR_line_MHz": 0.056}, "V6": {"Vzz_1e21_V_per_m2": -0.51, "asymmetry": 0.14, "isotope": "51V", "quadrupole_coupling_size_MHz": 0.638, "highest_NQR_line_MHz": 0.136}, "V7": {"Vzz_1e21_V_per_m2": 0.42, "asymmetry": 0.37, "isotope": "51V", "quadrupole_coupling_size_MHz": 0.534, "highest_NQR_line_MHz": 0.113}, "V8": {"Vzz_1e21_V_per_m2": -0.83, "asymmetry": 0.51, "isotope": "51V", "quadrupole_coupling_size_MHz": 1.04, "highest_NQR_line_MHz": 0.218}, "Ir1": {"Vzz_1e21_V_per_m2": 4.51, "asymmetry": 0.21, "Vzz_axis": "along c (along its bonds to Ge and V)", "isotope": "191Ir", "quadrupole_coupling_size_MHz": 89.0, "highest_NQR_line_MHz": 44.8}, "Ir2": {"Vzz_1e21_V_per_m2": 4.66, "asymmetry": 0.08, "Vzz_axis": "along a (along its bonds to Ge and V)", "isotope": "191Ir", "quadrupole_coupling_size_MHz": 92.0, "highest_NQR_line_MHz": 46.1}, "Ir3": {"Vzz_1e21_V_per_m2": -0.9, "asymmetry": 0.34, "Vzz_axis": "at 38° to its shortest bond (to Ge)", "isotope": "191Ir", "quadrupole_coupling_size_MHz": 17.7, "highest_NQR_line_MHz": 9.02}, "Ir4": {"Vzz_1e21_V_per_m2": -5.04, "asymmetry": 0.68, "Vzz_axis": "along b", "isotope": "191Ir", "quadrupole_coupling_size_MHz": 99.5, "highest_NQR_line_MHz": 53.4}, "Ir5": {"Vzz_1e21_V_per_m2": -4.48, "asymmetry": 0.03, "Vzz_axis": "along c (along its bonds to Si and V)", "isotope": "191Ir", "quadrupole_coupling_size_MHz": 88.5, "highest_NQR_line_MHz": 44.2}, "Ir6": {"Vzz_1e21_V_per_m2": 5.2, "asymmetry": 0.28, "Vzz_axis": "along its bonds to Ge and V", "isotope": "191Ir", "quadrupole_coupling_size_MHz": 103, "highest_NQR_line_MHz": 51.9}, "Ir7": {"Vzz_1e21_V_per_m2": 4.88, "asymmetry": 0.73, "Vzz_axis": "along b", "isotope": "191Ir", "quadrupole_coupling_size_MHz": 96.4, "highest_NQR_line_MHz": 52.3}, "Ir8": {"Vzz_1e21_V_per_m2": 4.41, "asymmetry": 0.86, "Vzz_axis": "along b", "isotope": "191Ir", "quadrupole_coupling_size_MHz": 86.9, "highest_NQR_line_MHz": 48.6}, "Ge1": {"Vzz_1e21_V_per_m2": 0.32, "asymmetry": 0.95, "isotope": "73Ge", "quadrupole_coupling_size_MHz": 1.52, "highest_NQR_line_MHz": 0.234}, "Ge2": {"Vzz_1e21_V_per_m2": 0.52, "asymmetry": 0.67, "isotope": "73Ge", "quadrupole_coupling_size_MHz": 2.48, "highest_NQR_line_MHz": 0.398}, "Ge3": {"Vzz_1e21_V_per_m2": 0.34, "asymmetry": 0.75, "isotope": "73Ge", "quadrupole_coupling_size_MHz": 1.62, "highest_NQR_line_MHz": 0.257}, "Ge4": {"Vzz_1e21_V_per_m2": 0.72, "asymmetry": 0.46, "isotope": "73Ge", "quadrupole_coupling_size_MHz": 3.42, "highest_NQR_line_MHz": 0.56}, "Si1": {"Vzz_1e21_V_per_m2": 0.089, "asymmetry": 0.68}, "Si2": {"Vzz_1e21_V_per_m2": -0.17, "asymmetry": 0.67}, "Si3": {"Vzz_1e21_V_per_m2": 0.2, "asymmetry": 0.78}, "Si4": {"Vzz_1e21_V_per_m2": 0.18, "asymmetry": 0.6}}}, "structure": {"cell": {"a": 9.967, "b": 4.066, "c": 9.972, "beta": 109.44}, "sites": [["V", "1a", 0, 0, 0], ["V", "1a", 0.2478, 0, 0.7504], ["V", "1a", 0.4976, 0, 0.4963], ["V", "1a", 0.7503, 0, 0.2491], ["V", "1b", 0.124, 0.5, 0.3727], ["V", "1b", 0.3738, 0.5, 0.1236], ["V", "1b", 0.6251, 0.5, 0.875], ["V", "1b", 0.8726, 0.5, 0.6241], ["Ir", "1a", 0.0011, 0, 0.2465], ["Ir", "1a", 0.246, 0, 0.9994], ["Ir", "1a", 0.499, 0, 0.7491], ["Ir", "1a", 0.7437, 0, 0.4947], ["Ir", "1b", 0.1223, 0.5, 0.6287], ["Ir", "1b", 0.3727, 0.5, 0.3681], ["Ir", "1b", 0.6294, 0.5, 0.1278], ["Ir", "1b", 0.8776, 0.5, 0.8779], ["Ge", "1a", 0.4995, 0, 0.0001], ["Ge", "1a", 0.7495, 0, 0.749], ["Ge", "1a", 0.9978, 0, 0.4983], ["Ge", "1b", 0.3723, 0.5, 0.622], ["Si", "1a", 0.249, 0, 0.2478], ["Si", "1b", 0.1239, 0.5, 0.8756], ["Si", "1b", 0.6232, 0.5, 0.3726], ["Si", "1b", 0.8759, 0.5, 0.1248]], "relaxed_in": "r²SCAN", "starting_structure": "a calculated one from the Open Quantum Materials Database"}, "ground_state": {"method": "r²SCAN", "program": "dft", "energy_above_hull_meV_per_atom": 30, "magnetic_order": "none"}, "notes_on_the_results": {"notes": ["By Löwdin's projections in the DFT code, Ir4's d orbitals hold 7.98 electrons, and dxy + dx²−y² − (dxz + dyz)/2 − dz² is −0.01, with z along the axis of Vzz; Ir6's d orbitals hold 7.97 electrons, and dxy + dx²−y² − (dxz + dyz)/2 − dz² is +0.01, with z along the axis of Vzz; Ir7's d orbitals hold 7.98 electrons, and dxy + dx²−y² − (dxz + dyz)/2 − dz² is +0.01, with z along the axis of Vzz. These counts move charge from anions to cations, so they compare only between sites with like neighbours, and to about 0.03 electron. A positive imbalance makes Vzz more positive, but uneven p orbitals, which aren't counted, often outweigh it.", "The gradient at Ir1, Ir2, Ir3, Ir4, Ir5, Ir6, Ir7 and Ir8 is less sure than the known error says.", "Where the asymmetry is near 1, Vzz's sign and axis say little."]}, "run_times": {"this_property": ["r²SCAN single point with electric field gradients (24 atoms, 100 k-points): 44 s on 4 vCPUs (Intel Xeon).", "r²SCAN single point (24 atoms, 100 k-points): 52 s on 16 vCPUs (AMD EPYC).", "Together these used 17 vCPU-minutes."]}}